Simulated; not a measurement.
{"formula": "BaSr3Bi4O12", "space_group": "P1", "property": "refractive index and optical absorption", "method": {"name": "r²SCAN by independent particles, moved to HSE06's gap, without excitons, local fields, phonons or spin–orbit coupling", "program": "dft", "known_error": "In our tests on 54 crystals with direct gaps over 1.2 eV, it missed the refractive index measured below the gap by 3% on average, while Abbe numbers were about a quarter too high, and absorption near the edge was often only half the measured."}, "notes": ["The onsets share the error of HSE06's gap. In our tests on 150 semiconductors to which it gave 1 to 4 eV, HSE06 missed the measured gap by 0.3 eV on average, and was up to about 1 eV too narrow in ionic ones.", "Coordinates of k are in the reciprocal axes of the conventional cell."], "caution": "Some of these results are doubtful; see the notes after them.", "structure": {"cell": {"a": 6.004, "b": 6.134, "c": 8.571, "alpha": 89.85, "beta": 89.69, "gamma": 89.89}, "sites": [["Ba", "1a", -0.0007, 0.0023, -0.0005], ["Sr", "1a", 0.0189, 0.0865, 0.4987], ["Sr", "1a", 0.4919, 0.5795, 0.4994], ["Sr", "1a", 0.5197, 0.4894, 0.0008], ["Bi", "1a", 0.004, 0.5364, 0.7451], ["Bi", "1a", 0.0041, 0.5384, 0.2549], ["Bi", "1a", 0.5071, 0.0342, 0.7452], ["Bi", "1a", 0.5079, 0.0353, 0.2562], ["O", "1a", 0.1049, 0.5514, 0.9818], ["O", "1a", 0.1949, 0.8154, 0.6885], ["O", "1a", 0.224, 0.841, 0.3061], ["O", "1a", 0.2801, 0.3317, 0.6903], ["O", "1a", 0.3116, 0.3153, 0.31], ["O", "1a", 0.4349, 0.0763, 0.0163], ["O", "1a", 0.6103, 0.9912, 0.4926], ["O", "1a", 0.6903, 0.7443, 0.2023], ["O", "1a", 0.7165, 0.7264, 0.7978], ["O", "1a", 0.7916, 0.235, 0.2175], ["O", "1a", 0.8018, 0.2577, 0.7923], ["O", "1a", 0.9026, 0.5005, 0.5075]], "relaxed_in": "r²SCAN", "starting_structure": "a guess, made by putting other elements into another crystal's structure, and relaxing or resizing it with learned potentials"}, "values": {"refractive_index_at_long_wavelengths": 2.53, "electronic_permittivity": 6.39, "refractive_index_at_589_nm": 4.65, "refractive_index_at_589_nm_by_polarisation": {"at 34° from a": 4.23, "at 20° from b": 4.85, "at 34° from c": 4.85}, "birefringence_at_long_wavelengths": 0.066, "birefringence_at_589_nm": 0.626, "abbe_number": null, "onset_of_direct_absorption_at_1_per_μm_eV": 1.99, "onset_above_band_gap_eV": 0.9, "onset_of_direct_absorption_at_10_per_μm_eV": 2.02, "direct_absorption_at_589_nm_per_μm": 38, "efficiency_of_an_ideal_solar_cell_0.5_μm_thick_by_direct_absorption_percent": 10.5}, "ground_state": {"method": "r²SCAN", "program": "dft", "energy_above_hull_meV_per_atom": 6, "magnetic_order": "none"}, "notes_on_the_results": {"notes": ["Every transition is moved up by 0.58 eV, which makes the least direct gap 1.99 eV, as in HSE06. The band gap in HSE06 is 1.09 eV, and without phonons nothing is absorbed between the two.", "The transition across r²SCAN's least direct gap, at the zone-boundary point k = (0.5, 0, 0.5), is allowed: its Kane energy 2|p|²/m is 1.26 eV, as a mean over polarisations. Another strong transition lies only 0.11 eV higher, and isn't counted.", "The polarisations' onsets lie close together: their spread, from where one reaches 1 per μm to where all do, is 0.01 eV.", "Up to 9 eV, the mean ε₂, smoothed, has peaks of 14 at 2.2 eV, 3.3 at 4.1 eV, 5.0 at 5.5 eV and 5.4 at 7.1 eV.", "Light of 589 nm lies above the direct gap, so the index there is the real part of a complex one, which we haven't tested and which can change fast with the wavelength. The mean index doesn't rise from 656 nm to 486, where it is 3.45 and 1.40, so it has no Abbe number.", "Sunlight (AM1.5G) offers 44.4 mA/cm² above the band gap of 1.09 eV, of which a film 500 nm thick on a mirror, with no reflection at its front, absorbs 14.8 by direct transitions. With only the radiative loss of a perfect absorber with that gap, a film's efficiency would be 10.5%. With so indirect a gap a real film also absorbs with a phonon's help, as silicon does, and could be far more efficient.", "Spin–orbit coupling, which is left out, narrows the least direct gap by 0.11 eV, and may move the onsets by as much.", "The remaining notes are on the crystal's structure and ground state.", "At its size, the gap in r²SCAN is typically 20 to 40% too narrow, by our tests, and can be under half the real one."]}, "run_times": {"this_property": ["HSE06 single point with band energies (20 atoms, 60 k-points, bands at 9 k-points): 84 s on 32 vCPUs (AMD EPYC).", "r²SCAN single point with independent-particle optics, 2 runs (20 atoms, 96 k-points): 35 s (1 k-point for the optics, 47 empty bands) and 18 min (86 empty bands) on 16 vCPUs (AMD EPYC).", "Together these used 5.6 vCPU-hours."]}}